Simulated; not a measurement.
{"formula": "Y2SiO5", "space_group": "P2_1/c", "property": "Seebeck coefficient against doping and temperature", "of": {"carriers": "holes"}, "method": {"name": "Boltzmann equation at a constant relaxation time, on r²SCAN's bands with spin–orbit coupling", "program": "The DFT code and BoltzTraP2 26.3.1", "known_error": "In our only tests with gaps over 1 eV in r²SCAN, on three oxides and TiCoSb, whose gaps reach 2.2 eV, it fell short of all 14 measured coefficients, typically by a third. Our checks add no k-points between the lines that a note describes, so a value can occasionally be off by several times what they show, above all where many bands cross near an edge, as in a supercell."}, "notes": ["Each mass is that of one parabolic band with as many holes and the same conductivity or Seebeck coefficient.", "While one sign of carrier conducts, the coefficient depends on how the relaxation time changes with energy, and not on its length. The second set of values has scattering in proportion to the density of states, which in doped crystals missed measurements by more, nearly always falling short, and sometimes had the wrong sign.", "The highest power factor is sought among the dopings of 10¹⁷ to 10²¹ per cm³ that give the coefficient the carriers' own sign, and leave the Fermi level within 0.5 eV of the gap.", "Doping only moves the Fermi level in the static crystal's bands, which is crude at 10²¹ per cm³. Phonon drag and polarons are left out, and whether the crystal can be so doped or so heated isn't calculated.", "The remaining notes are on the crystal's structure and ground state.", "The gap in r²SCAN is typically 20 to 30% too narrow, by our tests."], "caution": "Some of these results are doubtful; see the notes after them.", "values": {"net_doping_per_cm3": [1e+18, 1e+19, 1e+20, 1e+21], "seebeck_coefficient_microvolt_per_K": {"300 K": [707, 508, 310, 114], "600 K": [756, 558, 359, 159], "900 K": [789, 590, 392, 193]}, "seebeck_coefficient_with_scattering_by_density_of_states_microvolt_per_K": {"300 K": [684, 486, 287, 86], "600 K": [732, 533, 334, 132], "900 K": [764, 566, 367, 167]}, "seebeck_coefficient_by_axis_microvolt_per_K": {"best conducting": {"300 K": [706, 508, 310, 112], "600 K": [754, 555, 356, 155], "900 K": [783, 585, 386, 186]}, "second": {"300 K": [706, 508, 310, 114], "600 K": [756, 558, 359, 159], "900 K": [789, 590, 392, 192]}, "third": {"300 K": [null, null, null, null], "600 K": [845, 646, 449, 256], "900 K": [897, 698, 500, 304]}}, "conductivity_over_relaxation_time_1e18_per_ohm_m_s": {"300 K": [0.0079, 0.079, 0.78, 6.8], "600 K": [0.0051, 0.051, 0.5, 4.3], "900 K": [0.0034, 0.034, 0.33, 2.9]}, "conductivity_over_relaxation_time_by_axis_1e18_per_ohm_m_s": {"best conducting": {"300 K": [0.015, 0.15, 1.5, 13], "600 K": [0.0098, 0.098, 0.96, 8.3], "900 K": [0.0063, 0.063, 0.63, 5.5]}, "second": {"300 K": [0.008, 0.08, 0.79, 6.9], "600 K": [0.0051, 0.051, 0.5, 4.4], "900 K": [0.0034, 0.034, 0.33, 3.0]}, "third": {"300 K": [null, null, null, null], "600 K": [0.00032, 0.0032, 0.032, 0.33], "900 K": [0.00033, 0.0033, 0.034, 0.34]}}, "fermi_level_below_the_valence_band_top_eV": {"300 K": [-0.16, -0.1, -0.04, 0.04], "600 K": [-0.37, -0.25, -0.13, 0.0], "900 K": [-0.6, -0.43, -0.25, -0.06]}, "conductivity_mass_in_electron_masses": {"300 K": [3.6, 3.6, 3.6, 4.1], "600 K": [5.6, 5.6, 5.6, 6.5], "900 K": [8.4, 8.4, 8.5, 9.6]}, "seebeck_mass_in_electron_masses": {"300 K": [5.2, 5.2, 5.1, 4.2], "600 K": [3.8, 3.8, 3.8, 3.3], "900 K": [3.3, 3.3, 3.3, 3.0]}, "highest_power_factor_over_relaxation_time_1e10_W_per_m_K2_s": {"300 K": 11, "600 K": 12, "900 K": 11}, "doping_at_that_power_factor_per_cm3": {"300 K": 4e+20, "600 K": 7e+20, "900 K": 9e+20}, "seebeck_coefficient_at_that_power_factor_microvolt_per_K": {"300 K": 181, "600 K": 196, "900 K": 199}, "gap_of_these_bands_eV": 5.41}, "structure": {"cell": {"a": 9.051, "b": 6.872, "c": 6.689, "beta": 106.13}, "sites": [["Y", "4e", 0.0268, 0.1253, 0.2325], ["Y", "4e", 0.3763, 0.1394, 0.0621], ["Si", "4e", 0.2995, 0.5884, 0.0277], ["O", "4e", 0.1153, 0.6352, 0.9922], ["O", "4e", 0.1139, 0.119, 0.94], ["O", "4e", 0.292, 0.0713, 0.3404], ["O", "4e", 0.3747, 0.0487, 0.728], ["O", "4e", 0.3961, 0.7188, 0.5216]], "relaxed_in": "r²SCAN", "starting_structure": "a calculated one from the Open Quantum Materials Database"}, "ground_state": {"method": "r²SCAN", "program": "dft", "energy_above_hull_meV_per_atom": 12, "magnetic_order": "none"}, "notes_on_the_results": {"notes": ["The bands have a gap of 5.41 eV, against a gap of 5.41 eV without spin–orbit coupling.", "Within 0.3 eV of their top, the valence bands have maxima at the zone-boundary point k = (0, 0.5, 0) (one valley, shared by 2 bands), at the zone-boundary point k = (0.5, 0, −0.5) (one valley, 0.14 eV lower), at a point near k = (0.48, 0.28, −0.2) (2 valleys, 0.23 eV lower) and at a point near k = (0.06, 0.22, −0.02) (2 valleys, 0.27 eV lower). Here k is in the reciprocal axes of the conventional cell. Valleys with a barrier of under 15 meV between them count as one. Where two bands cross, the interpolation can make the crossing look like a valley.", "The sums count the calculated bands' states within 1.2 eV of the band edges, with BoltzTraP2's limit on the Fermi function's argument (fd._FD_XMAX) set to 60. For the second set, our script finds the mean squared velocity at each energy in bins of 0.005 meV, on up to eight randomly shifted k-meshes.", "BoltzTraP2 interpolated the bands from 363 k-points that symmetry leaves distinct, and misses further points near the edges by about 1 meV. The crystal's lattice planes lie up to 8.7 Å apart, so each k-point near a band edge was put on a line of 12 across the zone, at right angles to those planes. As a check, the sums were repeated with lines of half as many, and with a Fourier series that is smoother from one line to the next, each time with other random shifts. That changes the given tables of Seebeck coefficients and conductivities by 5% or less, with a coefficient's size taken as at least 86 μV/K and at most 500. Any that it changes by over 5%, or doesn't give, is null, as is an axis's coefficient wherever its conductivity is. So is any mass or power factor that rests on one, or itself changes by over 10%, or whose best doping isn't settled.", "The values without an axis are for grains of all orientations side by side. In so low a symmetry the axes are the conductivity's principal ones, which are found anew at each doping and temperature. It can conduct under 5% as well along the third as it does at best, so the coefficient there is of little use.", "The remaining notes are on the crystal's structure and ground state.", "The crystal lies 12 meV per atom above another structure of this formula, a measured one (COD 1542007) in space group C2/c."]}, "run_times": {"this_property": ["r²SCAN+SOC single point with band energies, 5 runs (32 atoms, 24 k-points): from 31 s (bands at 13 k-points) to 5.3 min (bands at 130 k-points) on 16 vCPUs, summing to 12 min.", "BoltzTraP2, band interpolation and Boltzmann transport, 3 runs (32 atoms, 26 bands): from 37 s to 39 s (both of those: 363 irreducible k-points) on 4 vCPUs (AMD EPYC), summing to 1.9 min.", "BoltzTraP2, band interpolation and search for valleys (32 atoms, 26 bands, 109 irreducible k-points): 2 s on 4 vCPUs (Intel Xeon).", "Together these used 3.3 vCPU-hours."]}}